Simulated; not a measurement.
{"reaction": "Hf(OMe)3(OEt) → HfH(OMe)3 + MeCHO", "what": "β-Hydride elimination from OEt in ethoxotrimethoxohafnium, in the gas", "ligands": {"OMe": "methoxo", "OEt": "ethoxo"}, "about": "Each species is calculated as one uncharged molecule in vacuum, in its lowest form found, whatever its form in a real solid, liquid or vapour. Molecules are chosen to fill series, and some have never been made.", "series": ["β-Hydride elimination from OEt in M(OMe)3(OEt), in the gas", "β-Hydride elimination from X in Hf(OMe)3X, in the gas", "β-Hydride elimination from OEt in Hf(OEt)Z3, in the gas"], "method": {"program": "The DFT code, in Gaussian basis sets, with all electrons and scalar relativity (X2C).", "structures": "Shapes, conformers and spins were searched with the learned potential OrbMol-v2. The lowest few of each spin were then relaxed in PBE0-D3(BJ), which also gave the harmonic vibrations. That used x2c-TZVPPall on C and H, and the energies' basis on other atoms.", "energies": "Single points on those structures, each with a search for lower electronic states, in x2c-TZVPPall (quadruple zeta from K on) with added diffuse functions, and with no counterpoise correction. Open shells are unrestricted, and so is a singlet where that lowers it. Each species has the spin that is lowest in ωB97M-V, which is the main method. ωB97M(2) is a double hybrid.", "CCSD(T)": "On restricted Hartree–Fock orbitals, in x2c-TZVPPall, plus MP2's change on going to x2c-QZVPPall with added diffuse functions. Hf to Hg instead have cc-pwCVTZ-PP and cc-pwCVQZ-PP, with core potentials. The valence is correlated, with any shells just under it, and the rest is frozen. It isn't extrapolated to a complete basis.", "thermal_terms": "An ideal gas at 1 bar, of rigid rotors with PBE0-D3(BJ)'s unscaled harmonic vibrations. The entropy of modes under about 100 cm⁻¹ is damped by Grimme's formula. Only one conformer counts, so entropies and free energies of floppy molecules are rough. All the methods share these terms, and the spin–orbit shift.", "charges_and_bond_orders": "Intrinsic charges and spin populations come from the DFT code's own form of intrinsic atomic orbitals, and bond orders are Wiberg–Mayer indices in similar orbitals.", "spin_orbit_coupling": "Its shift is that of self-consistent two-component PBE0, in a triple-zeta basis with spin–orbit core potentials on heavy atoms. A light degenerate radical has its first-order lowering instead, and a free F, Cl or Br atom has its hydride's shift plus that lowering (an atom's from the DFT code's built-in PBE atom)."}, "check_against_measurements": "This kind of step is unchecked, as the check had no such case. On 16 measured enthalpies of reductive elimination (of H2, CH4, SiH4 or a halogen, mostly from groups 13 and 14), ωB97M-V is off by a mean of 11 kJ/mol (3.7%), and passes the marks that were set beforehand.", "check_of_the_search": "Of 139 random reactions that were searched again, with 2.5 times the effort and other random starts, 0 of 263 species and 2 of 32 saddles came out over 4 kJ/mol lower. The largest fall in a barrier was 41 kJ/mol (13%). The reaction enthalpies moved by a mean of 0.1 kJ/mol (0.04%). That leaves out 1 whose repeat hadn't ended.", "products_less_reactants": {"enthalpy_at_298_K_kJ_per_mol": {"ωB97M-V": 218.9, "PBE0-D3(BJ)": 226.1, "r²SCAN-D4": 225.5, "ωB97M(2)": 221.9, "CCSD(T)": 231.2}, "agreement": "The 5 values agree on its sign. They span 12 kJ/mol, or 6% of ωB97M-V's.", "its_parts_kJ_per_mol": {"ωB97M-V electronic energy": 239.7, "spin–orbit shift": -0.4, "PBE0-D3(BJ) zero-point energy": -20.2, "heating to 298 K": -0.2}, "PBE0-D3(BJ)_entropy_at_298_K_J_per_mol_K": 157, "ωB97M-V_Gibbs_energy_at_1_bar_kJ_per_mol": {"298 K": 172, "500 K": 136, "700 K": 100}, "D3(BJ)_dispersion's_part_of_PBE0's_value_kJ_per_mol": 8.1}, "barrier": {"path": "One step, in the reactant's spin, in which a hydrogen moves from the ligand's β carbon to the centre, through a four-membered ring. No other mechanism was searched, and one may be faster.", "search": "It's the lowest found in 48 tries with the learned potential OrbMol-v2, refined in ωB97M-V. Only the potential's own saddle, which lies close by, was followed downhill to both sides.", "check_against_measurements": "This reaction counts as unchecked, as the check had too few cases like it. A check on 9 measured activation energies (of β-hydride elimination from alkyls of B, Al and Ga, and of the decay of SiH4, Si2H6 and GeH4) missed its marks, as only 5 gave a saddle in PBE0. With ωB97M-V added for such saddles, 9 of the same cases give one, and ωB97M-V is off by a mean of 10 kJ/mol (6.3%), and most on Si2H6, whose saddle lies under its products. Its changes between like molecules are 83% off, and too few are clear for a verdict.", "notes": ["PBE0-D3(BJ) gave no saddle here that could be followed down to both sides, so for this barrier the structures and vibrations of the saddle and the reactants are ωB97M-V's.", "In enthalpy the saddle lies below the separate products, so parting those takes more than this barrier."], "from_the_separate_reactants_to_the_saddle_without_tunnelling": {"enthalpy_at_298_K_kJ_per_mol": {"ωB97M-V": 196.4, "PBE0-D3(BJ)": 202.7, "r²SCAN-D4": 193.9, "ωB97M(2)": 200.3, "CCSD(T)": 210.3}, "agreement": "The 5 values agree on its sign. They span 16 kJ/mol, or 8% of ωB97M-V's.", "its_parts_kJ_per_mol": {"ωB97M-V electronic energy": 214.2, "spin–orbit shift": -0.2, "ωB97M-V zero-point energy": -15.2, "heating to 298 K": -2.4}, "ωB97M-V_entropy_at_298_K_J_per_mol_K": -12, "ωB97M-V_Gibbs_energy_at_1_bar_kJ_per_mol": {"298 K": 200, "500 K": 199, "700 K": 197}, "D3(BJ)_dispersion's_part_of_PBE0's_value_kJ_per_mol": -4.8}, "saddle_in_ωB97M-V_with_PBE0's_charges_and_orders": {"imaginary_wavenumber_cm⁻¹": 81, "breaking": [{"bond": "C–H", "length_Å": 2.162, "order": 0.13}, {"bond": "Hf–O", "length_Å": 2.392, "order": 0.24}], "forming": [{"bond": "Hf–H", "length_Å": 1.901, "order": 0.63}], "moving_hydrogen's_intrinsic_charge_e": -0.36, "centre's_intrinsic_charge_e": 1.46, "atoms_Å": "Hf 0.000 0.000 0.000; C -1.381 -1.121 2.780; O -0.808 -0.642 1.605; H -2.106 -1.908 2.560; H -0.615 -1.532 3.442; H -1.896 -0.317 3.309; C -1.142 -1.312 -2.721; O -0.978 -0.919 -1.391; H -0.562 -0.673 -3.392; H -0.815 -2.345 -2.860; H -2.195 -1.251 -3.004; C 3.193 -0.428 -0.182; O 1.883 -0.312 0.291; H 3.301 0.048 -1.161; H 3.475 -1.480 -0.277; H 3.888 0.047 0.514; C -0.563 3.124 -2.247; C 0.535 2.353 -1.599; O 0.816 1.195 -1.905; H -1.287 2.454 -2.702; H -1.040 3.782 -1.525; H -0.110 3.747 -3.024; H 1.199 2.916 -0.929; H -0.493 1.822 0.227"}}, "rates": {"method": "Transition-state theory for this one path, with no tunnelling or recrossing. It's capped where the step or its reverse would outrun the collisions of hard spheres 5 Å across. It's the forward rate alone, in the high-pressure limit, so a small molecule at a reactor's pressure can be far slower, and a surface far faster. The rates aren't checked against measurements, and an error of 10 kJ/mol changes one 8-fold at 300 °C. The methods share their entropies, whose error can be tenfold too, and isn't in the spread.", "200 °C": {"log10_of_the_rate_per_s": {"ωB97M-V": -9.0, "PBE0-D3(BJ)": -9.7, "r²SCAN-D4": -8.7, "ωB97M(2)": -9.4, "CCSD(T)": -10.5}, "spread_across_methods_in_powers_of_ten": 1.8, "in_ωB97M-V": {"set_by": "the saddle", "ΔH_kJ_per_mol": 196, "log10_of_the_prefactor_of_exp(−ΔH/RT)_per_s": 12.7}}, "300 °C": {"log10_of_the_rate_per_s": {"ωB97M-V": -5.0, "PBE0-D3(BJ)": -5.6, "r²SCAN-D4": -4.8, "ωB97M(2)": -5.4, "CCSD(T)": -6.3}, "spread_across_methods_in_powers_of_ten": 1.5, "in_ωB97M-V": {"set_by": "the saddle", "ΔH_kJ_per_mol": 196, "log10_of_the_prefactor_of_exp(−ΔH/RT)_per_s": 12.9}}, "400 °C": {"log10_of_the_rate_per_s": {"ωB97M-V": -2.2, "PBE0-D3(BJ)": -2.7, "r²SCAN-D4": -2.0, "ωB97M(2)": -2.5, "CCSD(T)": -3.3}, "spread_across_methods_in_powers_of_ten": 1.3, "in_ωB97M-V": {"set_by": "the saddle", "ΔH_kJ_per_mol": 196, "log10_of_the_prefactor_of_exp(−ΔH/RT)_per_s": 13.0}}}, "species": [{"species": "Hf(OMe)3(OEt)", "name": "ethoxotrimethoxohafnium", "formula": "C5H14HfO4", "spin": "singlet", "starts_relaxed": {"by the learned potential": 40, "by DFT, until clearly higher": 3}, "in_PBE0-D3(BJ)": {"bonds_to_the_centre": [{"ligand": "OMe", "count": 3, "distances_Å": {"Hf–O": 1.916}, "bond_order": 0.96, "relaxed_force_constant_N_per_m": 406, "ligand's_intrinsic_charge_e": -0.39}, {"ligand": "OEt", "count": 1, "distances_Å": {"Hf–O": 1.916}, "bond_order": 0.97, "relaxed_force_constant_N_per_m": 399, "ligand's_intrinsic_charge_e": -0.39}], "angles_degrees": {"O–Hf–O": [109, 110]}, "centre's_charge_e": {"intrinsic": 1.57, "Bader": 2.69}, "dipole_moment_D": 0.18, "highest_filled_level_eV": -7.46, "orbital_gap_eV": 7.19, "zero_point_energy_kJ_per_mol": 508.3, "entropy_at_298_K_J_per_mol_K": 575, "strongest_harmonic_infrared_bands_[cm⁻¹,km/mol]": [[488, 206], [1218, 697], [1229, 1379], [3002, 475], [3067, 244]], "atoms_Å": "Hf 0.000 0.000 0.000; C -1.531 -0.778 2.817; O -0.888 -0.465 1.633; H -2.354 -1.479 2.641; H -0.837 -1.242 3.527; H -1.945 0.121 3.286; C -1.423 -1.589 -2.516; O -0.828 -0.920 -1.461; H -1.840 -0.882 -3.241; H -0.696 -2.221 -3.037; H -2.238 -2.230 -2.161; C 3.185 -0.842 0.182; O 1.846 -0.502 0.104; H 3.818 0.051 0.141; H 3.470 -1.497 -0.648; H 3.400 -1.368 1.119; C -1.018 3.428 -1.898; C -0.269 3.236 -0.597; O -0.129 1.891 -0.280; H -2.018 2.994 -1.833; H -1.117 4.491 -2.130; H -0.488 2.944 -2.720; H 0.724 3.696 -0.667; H -0.801 3.745 0.217"}}, {"species": "HfH(OMe)3", "name": "hydridotrimethoxohafnium", "formula": "C3H10HfO3", "spin": "singlet", "starts_relaxed": {"by the learned potential": 32, "by DFT, until clearly higher": 1}, "in_PBE0-D3(BJ)": {"bonds_to_the_centre": [{"ligand": "H", "count": 1, "distances_Å": {"Hf–H": 1.851}, "bond_order": 0.82, "relaxed_force_constant_N_per_m": 164, "ligand's_intrinsic_charge_e": -0.36}, {"ligand": "OMe", "count": 3, "distances_Å": {"Hf–O": 1.904}, "bond_order": 1.02, "relaxed_force_constant_N_per_m": 418, "ligand's_intrinsic_charge_e": -0.36}], "angles_degrees": {"H–Hf–O": [105], "O–Hf–O": [113]}, "centre's_charge_e": {"intrinsic": 1.45, "Bader": 2.54}, "dipole_moment_D": 2.69, "highest_filled_level_eV": -7.58, "orbital_gap_eV": 7.27, "zero_point_energy_kJ_per_mol": 342.3, "entropy_at_298_K_J_per_mol_K": 470, "strongest_harmonic_infrared_bands_[cm⁻¹,km/mol]": [[576, 304], [1221, 1328], [1696, 309], [3013, 320], [3082, 204]], "atoms_Å": "Hf 0.000 0.000 0.000; H -0.645 -1.471 -0.921; C 1.922 -1.091 2.434; O 1.100 -0.710 1.383; H 2.919 -0.651 2.329; H 1.503 -0.771 3.393; H 2.029 -2.180 2.454; C -2.576 1.659 1.191; O -1.543 0.902 0.658; H -2.684 2.606 0.652; H -2.390 1.884 2.247; H -3.521 1.114 1.119; C 1.710 1.853 -2.109; O 0.972 1.016 -1.285; H 2.730 1.973 -1.730; H 1.768 1.435 -3.118; H 1.248 2.843 -2.174"}}, {"species": "MeCHO", "name": "acetaldehyde", "formula": "C2H4O", "smiles": "CC=O", "spin": "singlet"}], "run_times": ["search over shapes, conformers and spins, with the learned potential OrbMol-v2, 3 runs (7 to 24 atoms): 18 to 153 s each on 4 vCPUs (AMD EPYC).", "PBE0-D3(BJ) relaxations and vibrations, in the DFT code (24 atoms): 444 s on 16 vCPUs (AMD EPYC).", "single points in four functionals, with PBE0's charges and bond orders, in the DFT code, 3 runs (24 atoms): 147 to 150 s each on 16 vCPUs (AMD EPYC).", "PBE0-D3(BJ) relaxations and vibrations, in the DFT code (17 atoms): 128 s on 8 vCPUs (AMD EPYC).", "single points in four functionals, with PBE0's charges and bond orders, in the DFT code (17 atoms): 82 s on 8 vCPUs (AMD EPYC).", "PBE0-D3(BJ) relaxations and vibrations, in the DFT code (7 atoms): 23 s on 4 vCPUs (AMD EPYC).", "single points in four functionals, with PBE0's charges and bond orders, in the DFT code (7 atoms): 18 s on 4 vCPUs (AMD EPYC).", "PBE0 single points without and with spin–orbit coupling, in the DFT code, 4 runs (17 to 24 atoms): 7 to 26 s each on 8 vCPUs (AMD EPYC).", "CCSD(T) in a triple-zeta basis, and MP2 in a quadruple-zeta one, in the DFT code (24 atoms): 38 s on one H100.", "CCSD(T) in a triple-zeta basis, and MP2 in a quadruple-zeta one, in the DFT code (17 atoms): 307 s on 16 vCPUs (AMD EPYC).", "PBE0 single points without and with spin–orbit coupling, in the DFT code (7 atoms): 4 s on 4 vCPUs (AMD EPYC).", "CCSD(T) in a triple-zeta basis, and MP2 in a quadruple-zeta one, in the DFT code (7 atoms): 10 s on 4 vCPUs (AMD EPYC).", "search for the saddle point, with the learned potential OrbMol-v2 (24 atoms): 913 s on 4 vCPUs (AMD EPYC).", "PBE0-D3(BJ) saddle search and vibrations, in the DFT code (24 atoms): 374 s on 16 vCPUs (AMD EPYC).", "ωB97M-V saddle search, relaxations and vibrations, in the DFT code (24 atoms): 634 s on 16 vCPUs (AMD EPYC).", "CCSD(T) in a triple-zeta basis, and MP2 in a quadruple-zeta one, in the DFT code, 2 runs (24 atoms): 33 s each on one H200."]}